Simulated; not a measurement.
{"formula": "Pb2NbO2(SeO3)2Cl", "space_group": "P2_1", "property": "point defect", "of": {"defect": "O vacancy", "site": ["O", "2a", 0.3289, 0.505, 0.7648]}, "method": {"name": "r²SCAN supercell at one k-point, searched from several starting structures in PBEsol, corrected for its size, and set against HSE06's band edges", "program": "VASP 6.6.1, with our DFT code for the band edges and the permittivity, and pydefect 0.10.1 for the correction", "known_error": "Seven anion vacancies' levels were 0.6 eV from measured ones on average; formation energies were 0.5 eV off for Schottky and Frenkel pairs, nearly all in halides, and a like calculation of neutral oxygen vacancies was 0.8 eV off."}, "notes": ["The remaining notes are on the crystal's structure and ground state.", "The gap in r²SCAN is typically 20 to 30% too narrow, by our tests."], "caution": "Some of these results are doubtful; see the notes after them.", "structure": {"cell": {"a": 8.656, "b": 5.429, "c": 10.803, "beta": 112.31}, "sites": [["Pb", "2a", 0.1837, 0, 0.202], ["Pb", "2a", 0.3122, 0.4523, 0.5213], ["Nb", "2a", 0.342, 0.4465, 0.9302], ["Se", "2a", 0.1142, 0.9479, 0.7932], ["Se", "2a", 0.483, 0.4443, 0.2715], ["Cl", "2a", 0.1421, 0.9306, 0.4523], ["O", "2a", 0.0918, 0.3998, 0.2654], ["O", "2a", 0.1262, 0.2184, 0.8807], ["O", "2a", 0.1759, 0.7344, 0.923], ["O", "2a", 0.3185, 0.3815, 0.1267], ["O", "2a", 0.3289, 0.505, 0.7648], ["O", "2a", 0.421, 0.6967, 0.3339], ["O", "2a", 0.4383, 0.2198, 0.3672], ["O", "2a", 0.4695, 0.1415, 0.9637]], "relaxed_in": "r²SCAN", "starting_structure": "a measured one from the Crystallography Open Database"}, "values": {"host_band_gap_eV": 3.59, "stable_charges": [2, 0], "further_charges_may_be_stable": true, "transition_levels": [{"charges": "+2/0", "above_valence_band_eV": 2.15, "below_conduction_band_eV": 1.44}], "formation_energy_with_fermi_level_at_valence_band_top_eV": {"+2": -2.29, "+1": -0.13, "0": 2.02}, "formation_energy_with_fermi_level_in_mid_gap_eV": 1.3, "growth_for_these_energies": {"favours_the_defect": "most", "chemical_potentials_from_elements_at_0_K_eV": {"O": -1.24}, "in_equilibrium_with": ["elemental Se", "solid Pb₃(SeO₃)₂Cl₂ (structure by analogy)", "solid PbNb₂O₆ from the Materials Project"]}, "opposite_growth": {"chemical_potentials_from_elements_at_0_K_eV": {"O": -1.1}, "in_equilibrium_with": ["O₂ gas at 1000 K and 1 bar"], "adds_to_formation_energy_eV": 0.14}, "capture_of_a_carrier": {"charge_before": 0, "captures": "hole", "zero_phonon_line_eV": 2.15, "relaxation_energy_eV": 0.98, "mean_phonon_energy_meV": 55, "huang_rhys_factor": null, "classical_barrier_to_nonradiative_capture_eV": 0.35, "emission_peak_if_radiative_eV": 1.17, "emission_width_at_300_K_eV": 0.62}}, "ground_state": {"method": "r²SCAN", "program": "our DFT code", "energy_above_hull_meV_per_atom": 0, "magnetic_order": "none"}, "notes_on_the_results": {"notes": ["Charges from +2 to 0 were calculated, in a supercell of 56 atoms whose images lie 10.2 Å apart. There, at one mean-value k-point, away from Γ, VASP relaxed eight defect structures with PBEsol, and then, with r²SCAN, the best at each charge that the defect held. A relaxation stops, often at its first step in the second functional, once it is predicted to gain under 4 meV more in the first or 8 meV in the second, and that gain is counted. One that runs out of steps may have up to 50 meV left. The size correction (after Kumagai and Oba) uses a static permittivity of 13 to 29 by axis. Of three sites it is on the one that is lowest at a charge of +2, by 0.08 and 0.39 eV in PBEsol. Its other charges were started only there, and on another site its levels may differ. Of the eight sites that O has, only three were calculated.", "Aligned by the mean electrostatic potential, HSE06's valence-band top lies 0.47 eV below r²SCAN's, and its conduction-band bottom 0.40 eV above r²SCAN's, whose gap is 2.73 eV with the supercell's settings. These values leave out spin–orbit coupling, which hardly changes the ground state's gap. Unless it is said below, a deep level stays put while those edges move, so its depth changes by that edge's shift.", "The level (+2/0) takes more than one electron at once, but there the charge +1 lies 0.00 eV higher, so near that a negative U isn't shown.", "At a charge of +2, its nearest Nb (at first 1.78 Å away) moves about 0.45 Å outwards. At a charge of 0, one O atom nearby moves 2.8 Å, into the empty site (so that the vacancy is then on that atom's site), and then has 1 Nb at 1.80 Å.", "At a charge of 0 the defect can capture a hole from the valence-band top, which frees 2.15 eV. The atoms then move, by 5.2 amu^½ Å in mass-weighted distance, and give 0.98 eV to phonons, so the emission peaks at 1.17 eV. Of that relaxation, 0.33 eV is the correction for the cell's size, mostly for the ions' polarisation beyond it. The motion and its forces are only those within the cell. By the forces that set off that motion, the phonons' mean energy is 55 meV, and so the Huang–Rhys factor is 18. That makes the band 0.55 eV wide at half its height in the cold, and 0.62 eV at 300 K. The two states' parabolas cross 0.35 eV up, which is the classical barrier to capture without light. Any error in HSE06's gap passes into these energies. This capture is at the level (+1/0), 2.15 eV above the valence-band top and 1.44 eV below the conduction-band bottom. That isn't among the levels above, since the state at a charge of +1 misses being stable by 0.00 eV where it comes nearest. In that state, with one unpaired electron and 74% of the atoms' spin on one Se and one O, one O atom nearby moves 2.7 Å, into the empty site (so that the vacancy is then on that atom's site), and then has 1 Nb at 1.80 Å. Stiff modes rule the phonons' mean energy, and far softer ones the atoms' motion, so that Huang–Rhys factor can't be trusted. The hole is taken from its band's edge, though by this method it first traps itself in this crystal, by 0.62 eV, which would lower the zero-phonon line by as much. In our tests in GaN, this method's emission peaks were 0.15 to 0.9 eV too low.", "No run was made at a negative charge, since the search stops where PBEsol shows no level of the defect's own for more electrons, so such a state isn't ruled out.", "Cl₂ and O₂ are taken as no richer than at 1000 K and 1 bar, and all else is at 0 K. With the Fermi level less than 1.15 eV above the valence-band top its energy is below zero, so it would form until it had pushed the Fermi level back.", "At a charge of 0 the vacancy has moved from the site that is named to a neighbouring one, which may be of another kind. Only the nearest neighbours are listed, so longer bonds may be left out. In such a compound of Nb and Pb, HSE06's gap may be too wide as well as too narrow, and the levels' depths err with it. The edges' error also passes into the formation energies of charged states, and of those with a shallow or localised carrier."]}, "run_times": {"this_property": ["Our DFT code, r²SCAN single point (28 atoms, 24 k-points): 23 s on 4 vCPUs (AMD EPYC).", "Our DFT code, r²SCAN single point (28 atoms, 96 k-points): 22 s on 16 vCPUs (AMD EPYC).", "Our DFT code, HSE06 single point with band energies (28 atoms, 30 k-points, bands at 2 k-points): 3.6 min on 32 vCPUs (Intel Xeon).", "Our DFT code, r²SCAN single point with band energies (28 atoms, 50 k-points, bands at 4 k-points): 15 s on 16 vCPUs (AMD EPYC).", "Our DFT code, r²SCAN DFPT Γ-point phonons, permittivity and Born charges with their ground state (28 atoms, 36 k-points, further k-points of its own for the field's response): 2.9 min on 16 vCPUs (AMD EPYC).", "pydefect, finite-size charge corrections, 11 runs: 2 to 4 s each on 4 vCPUs, summing to 32 s.", "Its runs, timed or not, include those on the perfect crystal, and any on an element, but not those behind its hull of competing phases."]}}